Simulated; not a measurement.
{"step": "Ru(EtCp)(dmpd)* → Ru(CH3C(CH2)CHC(CH2)CH2)(EtCp)* + H*", "covered_by": "NH*, 10 in the cell, or 5.9 a nm²", "abbreviations": {"dmpd": "2,4-dimethylpentadienyl, C7H11", "EtCp": "ethylcyclopentadienyl, C7H9"}, "face": "Ru(10-15)", "about": "Part of a network of reactions for the thermal atomic layer deposition of Ru on itself. The slab was cut from the crystal at rev-vdW-DF2's lattice (a = 2.711, c = 4.276 Å), and is 7.2 Å thick, with its lowest 50% of atoms held. It has narrow (0001) terraces, between steps of both close-packed sorts. In rev-vdW-DF2's tests of this slab with Cl, CO and an adatom, a finer k-mesh than the energies' moved an energy of adsorption by up to 0.01 eV (0.6%), a wider cell (where the site was the same) by 0.01 eV (0.6%), and more held layers by 0.13 eV (7.0%), where the percentages are of those energies' mean size.", "method": "Plane-wave PAW DFT in our DFT code. rev-vdW-DF2 made the structures and vibrations, from starts that learned potentials proposed, and r²SCAN+rVV10, optB88-vdW and RPBE are single points on those structures. optB88-vdW is close kin to rev-vdW-DF2, so their agreement shows little. RPBE has no dispersion, so it binds large fragments too weakly, to the slab and to each other. A star marks what is adsorbed. Energies are electronic, with no zero-point energy unless they say so. PET-MAD ran with D3 dispersion. The slab is Ru100, with its lowest 50 atoms held, in a cell of 1.69 nm² by 25 Å, with a dipole correction. Its k-mesh is 2×2 shifted for structures and 2×2 shifted for energies, which are extrapolated from a Gaussian smearing of 0.2 eV. Each energy had a search for lower electronic states. rev-vdW-DF2's also tested for a magnet, and the other methods have spin only where it found one. In a bond or a structure the slab's atoms are marked (s) and the layer's (l), and z is from the slab's highest atom under the layer alone. Atoms count as bonded within 1.22 times the sum of their covalent radii plus 0.1 Å, and hollows of different stacking aren't told apart. Wavenumbers are with the slab held still, so by the reduced mass the stretch of a bond to one of its atoms is too low, by up to about half where that atom is much the lighter. The layer is held still too, so the stretch of a heavy atom's bond to one of its light atoms can be several times too low. The layer's copies are spectators, and whatever the equation names is added to them. Every structure has that same count, which stay whole on the slab but are arranged anew, and its energy is taken against the layer alone, as its own search arranged it, which needn't be the lowest way. What is added can squeeze the spectators into the rest of a small cell, which can cost more than on a wide face at this coverage. Only a metal atom that is added, bare or in a complex, may bond to spectators, and not if one of its ligands is their like. Any other bond to one counts as another species, and so as another step. Whether such a layer would form, or last at a process's temperature, isn't tested here. Each reactant and product is at its lowest found, in a cell of its own with the whole layer. But Ru(EtCp)(dmpd)* was sought by landing the free molecule, so a lower form may lie behind a barrier. A path may pass through such a form, and the values still count from the given one.", "the_layer_alone_in_rev-vdW-DF2": {"copies_by_their_bonds": {"N to 3 Ru": 8, "N to 4 Ru": 2}}, "search": "The learned potential PET-MAD began 18 scans and 40 guesses with the bonds half made, tried tops in 64 further arrangements of the spectators, and refined the lowest. A further search put DFT's top on the clean face among the spectators. Another search began from a low pose of Ru(EtCp)(dmpd)* that DFT had relaxed. DFT tried only the lowest few paths, and a lower one may exist. Moves between sites, of the spectators too, are taken to be faster than the step.", "known_errors": ["Against 15 barriers of small molecules on Ru, Rh, Ir and NiAl, derived from measurements (three are those of functionals that match molecular beams, one of them RPBE), the mean absolute error was 0.41 eV (46% of the mean size) in rev-vdW-DF2, 0.50 (55%) in r²SCAN+rVV10, 0.35 (39%) in optB88-vdW and 0.16 (18%) in RPBE. On average rev-vdW-DF2 put the 7 from the gas 0.56 eV (77%) too low, the 5 splittings on the surface 0.29 eV (31%) too low and the 3 recombinations 0.28 eV (22%) too high. In rev-vdW-DF2, 29 differences between them of over 0.2 eV (0.87 on average) were 58% off, and 86% had the right sign. So rev-vdW-DF2 missed our pass mark (0.2 eV and 25%, with differences under 50% off and 85% right in sign). RPBE met it. Trends between faces are barely tested. No measured case had a halogen, a precursor or a large ligand, or was on Mo or a silicide.", "In all 26 whole reactions that were checked against tabulated enthalpies (of metal halides, carbonyls and RuO₄), all four methods put the way from the gaseous precursor to the film too far uphill, by a mean 1.6 to 1.9 eV a molecule (47% to 57% of the mean size). Their spread doesn't show this error, and how it's shared among the steps is unknown.", "That check is of clean faces. Among spectators only two values were checked, water's binding among O on Ru and CO's barrier to burning among O on Rh (with 0.44 of a layer, against the measured 0.5), and the mean absolute error was 0.18 eV (20% of the mean size) in rev-vdW-DF2, 0.33 (37%) in r²SCAN+rVV10, 0.18 (21%) in optB88-vdW and 0.27 (30%) in RPBE. These are too few for a pass.", "A lower arrangement may exist. A fragment that is no step's reactant has seldom had such a start.", "Of 161 random states and tops on covered faces, a search twice as long from another seed found one lower by over 0.1 eV for 29 (18%), by 1.12 eV at most, and only a higher one for 25. It found one for 1 of the 2 that had none.", "In 14 random cases with no spin in the narrower cells, VASP's r²SCAN+rVV10 gave the saddles' heights over their two ends within 0.008 eV of this program's on average (1.0% of their mean size), and 0.04 eV at worst."], "outcome": "The top is a saddle that was converged on DFT's forces, with a negative curvature along its mode. DFT relaxations from its two sides gave the structures before and after it. Those could stop at 0.05 eV/Å, so either may be a shelf and no true minimum.", "top_above_the_reactants_eV": {"covered": {"r²SCAN+rVV10": 1.34, "optB88-vdW": 1.46, "RPBE": 2.02}, "clean": {"r²SCAN+rVV10": -1.09, "optB88-vdW": -0.65, "RPBE": -0.15}}, "top_above_the_free_molecule_eV": {"covered": {"r²SCAN+rVV10": -1.04, "optB88-vdW": -0.7, "RPBE": 2.66, "signs": "differ, but only by RPBE's"}, "clean": {"rev-vdW-DF2": -5.05, "r²SCAN+rVV10": -5.79, "optB88-vdW": -4.82, "RPBE": -1.69}}, "rise_of_the_top_from_the_clean_face_eV": {"r²SCAN+rVV10": 4.75, "optB88-vdW": 4.12, "RPBE": 4.35, "signs": "agree"}, "entrance": {"about": "A rough estimate of what it costs to get through the layer. PET-MAD pressed the molecule through the layer onto the slab and lifted it off in several ways, and DFT relaxed only the highest point of the lowest one or two, with the height of its centre held and springs that keep its bonds from stretching far, which can raise it. A point whose layer then moved by over 0.8 Å is passed over, so the easiest way in may be lower. It lay 2.1 Å from the slab. That is no saddle, it includes any rearranging of the layer, and the factor has no entropy. In rev-vdW-DF2 it takes 3.2 eV/Å to hold it there, so it's on a steep slope, and the top lies elsewhere.", "above_the_free_molecule_eV": {"rev-vdW-DF2": 0.75, "r²SCAN+rVV10": 0.24, "optB88-vdW": 0.72, "RPBE": 3.64, "range": "3.40 eV, 254% of their mean size (0.51 eV without RPBE)", "signs": "agree"}, "°C": [200, 300, 400], "log10_Boltzmann_factor": {"rev-vdW-DF2": [-7.9, -6.6, -5.6], "r²SCAN+rVV10": [-2.5, -2.1, -1.8], "optB88-vdW": [-7.7, -6.4, -5.4], "RPBE": [-38.7, -32.0, -27.2], "range": [36.2, 29.9, 25.4], "range_without_RPBE": [5.4, 4.5, 3.8]}}, "rates": {"about": "By transition-state theory, at kT/h over the highest in free energy of the top and the two sides, with no tunnelling, diffusion or count of equivalent paths. Where two fragments meet, a constant is per site, and is to be multiplied by both coverages. The adsorbate's atoms vibrate harmonically on a rigid slab, with imaginary modes and those under 50 cm⁻¹ raised to that, which understates the entropy of what is loosely bound. They leave out the layer's own vibrations and the entropy of its arrangements. The products apart have no energy here, so no rise to them is counted.", "°C": [200, 300, 400], "forward": {"rev-vdW-DF2_zero_point_change_to_the_top_eV": -0.2, "rev-vdW-DF2_prefactor_over_the_top_at_300_°C_per_s": "2.2e+12", "log10_rate_constant_per_s": {"rev-vdW-DF2": [0.0, 2.2, 3.7], "r²SCAN+rVV10": [0.1, 2.3, 3.8], "optB88-vdW": [-1.2, 1.2, 3.0], "RPBE": [-7.1, -3.7, -1.2], "range": [7.2, 6.0, 5.0], "range_without_RPBE": [1.3, 1.1, 0.8]}}, "from_the_gas": {"about": "Of an ideal gas that is trapped at every collision, and then either leaves or takes this step, on 15 sites a nm². It assumes a free way to where the path begins, which may be a ready hole in the layer, so the real chance may be orders of magnitude lower, as by the entrance's factor.", "collisions_per_site_and_s_at_10_Pa": [4700.0, 4300.0, 4000.0], "log10_chance_per_collision_if_the_way_in_is_free": {"rev-vdW-DF2": [0.0, 0.0, -0.1], "r²SCAN+rVV10": [0.0, 0.0, 0.0], "optB88-vdW": [0.0, 0.0, -0.1], "RPBE": [-32.4, -27.8, -24.5], "range": [32.4, 27.8, 24.5], "range_without_RPBE": [0.0, 0.0, 0.1]}}}, "in_rev-vdW-DF2": {"apart": {"Ru(EtCp)(dmpd)*": "Ru to 4 Ru; C to 1 Ru (×5); H to 1 Ru"}, "along_the_path": {"before": {"eV_against_the_top_on_the_structures_mesh": -0.61, "parting_C6–H9_Å": 1.1, "bonded": "Ru to 3 Ru; C to 1 Ru (×3)"}, "top": {"eV_against_the_top_on_the_structures_mesh": 0.0, "parting_C6–H9_Å": 1.54, "bonded": "Ru to 3 Ru; C to 1 Ru (×4); H to 1 Ru"}, "after": {"eV_against_the_top_on_the_structures_mesh": -0.24, "parting_C6–H9_Å": 2.22, "bonded": "Ru to 3 Ru; C to 1 Ru (×4); H to 4 Ru"}}, "at_the_top": {"bonds_to_the_slab_Å": {"Ru1–Ru(s)": [2.63, 2.68, 2.85], "C2–Ru(s)": [2.23], "C5–Ru(s)": [2.15], "C6–Ru(s)": [2.28], "H9–Ru(s)": [1.79], "C10–Ru(s)": [2.14]}, "own_bonds_Å": {"C2–C5": 1.43, "C5–C6": 1.45, "C5–C10": 1.47, "Ru1–C12": 2.17, "C10–C12": 1.49, "Ru1–C13": 2.13, "C12–C13": 1.44, "C12–C16": 1.52, "C20–C24": 1.53, "Ru1–C27": 2.41, "C24–C27": 1.49, "Ru1–C28": 2.34, "C27–C28": 1.42, "Ru1–C30": 2.23, "C28–C30": 1.43, "Ru1–C32": 2.21, "C30–C32": 1.43, "Ru1–C34": 2.32, "C27–C34": 1.45, "C32–C34": 1.44}, "bader_charge_e": -0.48, "bader_charges_e": {"Ru1": 0.42, "C2": -0.14, "C5": -0.08, "C6": -0.12, "C10": -0.12, "C12": -0.07, "C13": -0.15, "C16": 0.04, "C20": 0.03, "C24": 0.07, "C27": -0.07, "C28": -0.1, "C30": -0.1, "C32": -0.1, "C34": -0.18}, "work_function_eV": {"the_layer_alone": 3.76, "with_it": 3.3}, "wavenumbers_cm-1": "862i 26 60 70 77 89 110 119 133 147 154 185 199 219 230 251 273 290 301 316 320 333 343 368 382 413 424 440 465 534 556 582 599 623 664 711 750 759 783 797 800 811 842 860 870 873 882 898 903 914 937 947 969 975 982 989 992 1017 1023 1037 1041 1042 1155 1165 1209 1221 1233 1268 1281 1298 1322 1340 1342 1345 1347 1350 1360 1376 1412 1418 1432 1435 1440 1442 1455 1460 2693 2770 2813 2903 2908 2934 2962 2964 2990 3002 3008 3015 3021 3025 3038 3078 3127 3129 3143", "to_the_nearest_spectators_Å": ["H14–H(l) 2.06", "H7–H(l) 2.17", "H35–H(l) 2.52"], "structure_Å": "Ru1 0.00 0.00 1.71; C2 -3.23 3.60 2.13; H3 -2.18 3.83 2.35; H4 -3.95 4.34 2.47; C5 -3.66 2.25 2.03; C6 -5.06 2.11 1.66; H7 -5.43 1.08 1.61; H8 -5.77 2.84 2.07; H9 -5.39 2.31 0.17; C10 -2.79 1.06 2.06; H11 -3.35 0.16 2.36; C12 -1.48 1.18 2.76; C13 -0.48 2.03 2.17; H14 -0.77 2.66 1.31; H15 0.26 2.51 2.81; C16 -1.59 1.04 4.27; H17 -2.27 1.82 4.65; H18 -0.63 1.15 4.78; H19 -2.02 0.06 4.55; C20 1.78 -4.09 3.75; H21 2.79 -3.93 3.35; H22 1.75 -3.68 4.77; H23 1.59 -5.17 3.80; C24 0.74 -3.40 2.85; H25 0.79 -3.92 1.86; H26 -0.28 -3.54 3.24; C27 1.04 -1.94 2.69; C28 0.79 -0.97 3.68; H29 0.19 -1.13 4.57; C30 1.50 0.23 3.34; H31 1.53 1.14 3.93; C32 2.17 0.02 2.10; H33 2.84 0.72 1.58; C34 1.90 -1.33 1.69; H35 2.51 -1.89 0.95; Ru(s) 0.12 0.56 -0.86; Ru(s) -2.25 0.55 0.05; Ru(s) -1.15 -1.66 -0.06; Ru(s) -3.76 3.04 0.04; H(l) 0.78 3.93 0.85; H(l) -7.59 0.95 1.68; H(l) 4.64 -3.23 0.79"}}, "notes": ["The two faces' tops are bound in unlike ways, so their difference includes a change of path.", "Where a top lies below the reactants or the products, the barrier is only the rise to the higher of those.", "In RPBE the reactant lies above the free molecule at this structure, so barriers and rates from that state mean little there."], "run_times": ["a search for a fragment's layers with the learned potential PET-MAD (170 atoms): 4,888 s on 16 vCPUs (AMD EPYC).", "anneals by molecular dynamics, and relaxations with a learned potential, and not DFT (120 atoms): 128 s on one shared H100.", "relaxations with a learned potential, and not DFT (120 atoms): 1 s on one shared H100.", "rev-vdW-DF2 relaxation of a slab in our DFT code, 5 runs (120 atoms): 230 to 548 s each on 16 vCPUs (AMD EPYC, Intel Xeon).", "rev-vdW-DF2 single point on a slab in our DFT code, with a search for lower electronic states, 4 runs (120 to 155 atoms): 63 to 1,019 s each on 16 vCPUs (AMD EPYC, Intel Xeon).", "a search for a fragment's poses with the learned potential PET-MAD (135 atoms): 2,777 s on 16 vCPUs (AMD EPYC).", "a search for a step's saddles with the learned potential PET-MAD, 4 runs (135 to 155 atoms): 598 to 2,556 s each on 16 vCPUs (AMD EPYC, Intel Xeon).", "a search for a fragment's poses among spectators with the learned potential PET-MAD (155 atoms): 1,837 s on 16 vCPUs (AMD EPYC).", "rev-vdW-DF2 search for a saddle and its ends in our DFT code, with the learned potential PET-MAD choosing the steps (155 atoms): 2,647 s on 16 vCPUs (Intel Xeon).", "r²SCAN+rVV10 single point on a slab in our DFT code, with a search for lower electronic states, 2 runs (120 to 155 atoms): 257 to 388 s each on 16 vCPUs (AMD EPYC).", "optB88-vdW single point on a slab in our DFT code, with a search for lower electronic states, 2 runs (120 to 155 atoms): 94 to 100 s each on 16 vCPUs (AMD EPYC).", "RPBE single point on a slab in our DFT code, with a search for lower electronic states, 2 runs (120 to 155 atoms): 59 to 115 s each on 16 vCPUs (AMD EPYC, Intel Xeon).", "rev-vdW-DF2 force constants of an adsorbate by finite differences in our DFT code, 6 runs (155 atoms): 1,605 to 3,101 s each on 16 vCPUs (AMD EPYC, Intel Xeon)."]}